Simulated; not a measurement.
{"formula": "Mg6AuIn", "space_group": "P-6m2", "property": "Bader charges", "method": {"name": "r²SCAN, with Bader's analysis of the density", "program": "our DFT code", "known_error": "In our tests on over 100 crystals, our DFT code's and VASP's mean charges of an element differed by 0.01 e in the median, and by about 0.3 e at most, in perchlorates, where our DFT code's match a calculation with all the electrons."}, "notes": ["Sites are numbered by element in the order of the structure's list, and are given only where an element's atoms differ by 0.05 e or more.", "A Bader charge is not an oxidation state: in a salt it's usually smaller, and in an alloy it also counts how the atoms share the space.", "Our own script averages the atoms' charges, and gives any maximum of the density on a bond between two like atoms of a non-metal or metalloid to those atoms.", "Electrons between the atoms, as in an electride, count as an atom's unless the density has a maximum there.", "The values leave out spin–orbit coupling."], "structure": {"cell": {"a": 6.213, "c": 4.873}, "sites": [["Mg", "3j", 0.5003, 0.4997, 0], ["Mg", "3k", 0.8403, 0.1597, 0.5], ["Au", "1a", 0, 0, 0], ["In", "1d", "1/3", "2/3", 0.5]], "relaxed_in": "r²SCAN", "starting_structure": "a calculated one from the Open Quantum Materials Database"}, "values": {"mean_charges_e": {"Mg": 1.32, "Au": -4.2, "In": -3.71}, "charges_of_unlike_sites_e": {"Mg1": 1.28, "Mg2": 1.35}, "mean_basin_volumes_Å3": {"Mg": 8.8, "Au": 55.1, "In": 55.3}}, "ground_state": {"method": "r²SCAN", "program": "our DFT code", "energy_above_hull_meV_per_atom": 48, "magnetic_order": "none"}, "run_times": {"this_property": ["Our DFT code, r²SCAN single point with Bader charges (8 atoms, 640 k-points): 26 s on 4 vCPUs (Intel Xeon)."]}}